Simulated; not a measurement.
{"formula": "LaScIr2Al", "space_group": "I-4m2", "property": "optical response and colour of a metal", "method": {"name": "r²SCAN", "program": "dft", "known_error": "In our tests on 21 metals, its reflectance near 633 nm missed the measured one by 4 percentage points in the median, but by 19 to 28 in copper, TiN and AuAl₂, and in an earlier test by 38 in VN."}, "notes": ["The spectrum is that of independent particles, without local fields or spin–orbit coupling. The free electrons' damping isn't calculated, but taken as 0.1 eV. The transitions between bands are smeared by 0.1 eV, and their lifetimes, which would smooth peaks and dips, are left out.", "A reflectance is a flat surface's at normal incidence, and the colour is that of its mirror reflection in daylight. They and ε are means over polarisations. The film is free-standing and has that mean ε, and the sunlight is AM1.5G. The sphere is far smaller than the wavelength, and a value for a range is a mean over photon energy. The dip is the lowest clear local minimum from 390 to 750 nm, and its place is only rough.", "r²SCAN misplaces the f levels of La, so the transitions from or to them are unreliable.", "The lowest plasmon is taken as the first energy at which ε₁ rises through zero with an ε₂ under 2, or under 5 if that zero is sharp. The strongest peak of energy loss can lie far higher. Over 8 eV ε₁ often grazes zero, so the plasmon can be many eV wide, and another zero could have counted. Its energy hasn't been tested against measurement."], "structure": {"cell": {"a": 4.162, "c": 11.729}, "sites": [["La", "2a", 0, 0, 0], ["Sc", "2c", 0, 0.5, 0.25], ["Ir", "4e", 0, 0, 0.3864], ["Al", "2d", 0, 0.5, 0.75]], "relaxed_in": "r²SCAN", "starting_structure": "a calculated one from the Alexandria database"}, "values": {"unscreened_plasma_energy_of_free_electrons_eV": 3.74, "least_unscreened_plasma_energy_over_polarisations_eV": 3.59, "polarisation_of_plasmon_and_onset": "none, as they are those of the mean ε", "lowest_plasmon_eV": 13.78, "interband_onset_eV": null, "reflectance_percent": {"450 nm": 52, "550 nm": 49, "633 nm": 46, "650 nm": 46}, "permittivity_at_633_nm": {"ε1": 7.7, "ε2": 17}, "dip_in_reflectance": {"wavelength_nm": 700, "reflectance_percent": 45}, "interband_ε2": {"0.5 eV": 74, "0.75 eV": 47, "1 eV": 36, "1.25 eV": 23, "1.5 eV": 15, "2 eV": 18, "3 eV": 16, "5 eV": 7.6}, "colour_CIELAB": {"L*": 75, "a*": -1, "b*": -3, "C*": 3}, "sunlight_absorbed_by_an_opaque_piece_percent": 44, "daylight_through_a_10_nm_film_percent": 23, "width_of_hyperbolic_range_eV": 0.0, "absorption_of_a_small_sphere_in_water_um2_per_um3": {"400 to 700 nm": 13, "700 to 1350 nm": 6.9}, "mean_interband_ε2_from_800_to_2500_nm": 36}, "ground_state": {"method": "r²SCAN", "program": "dft", "energy_above_hull_meV_per_atom": 44, "magnetic_order": "none"}, "notes_on_the_results": {"notes": ["The free electrons' plasma energy is 3.74 eV (3.8 across c and 3.6 along c). The mean ε₁ first rises through zero at 1.57 eV, but with an ε₂ of 14 that is too damped to count as a plasmon. The lowest zero that is sharp, or has little loss, is the plasmon at 13.78 eV.", "Up to 8 eV, the mean ε₂ of the transitions between bands has a local peak of 20 at 2.4 eV. It is already over 1 at 0.3 eV, the lowest energy that is looked at, so no onset is given. A clear window, in which it stays under 1 just above the plasmon, is looked for only where the plasmon lies under 5 eV.", "At 633 nm, depending on the polarisation, it reflects 44% across c and 51% along c, a contrast of 7 points.", "Between 0.5 and 5 eV, a small sphere of it in water absorbs with its most prominent peak at 1.60 eV, where its cross-section for each volume is 11 μm² per μm³ and ε is −1.2 + 13i for the polarisation that absorbs most. By 5 eV that cross-section has risen further, to 67. The sphere's plasmon needs ε₁ near −3.5 and a small ε₂.", "From 2.48 eV to 3.44 eV, ε₁ is negative for one polarisation and positive for another, and that is the widest of several such stretches. But to count as hyperbolic it has to be larger in size than ε₂ in both, and no such range is 0.05 eV wide. Within that stretch it comes nearest at 2.61 eV, where ε is 4.4 + 15i across c and −7.5 + 26i along c."]}, "run_times": {"this_property": ["r²SCAN single point with independent-particle optics (5 atoms, 576 k-points, 89 bands, k·p interpolation between the k-points): 45 s on 4 vCPUs (AMD EPYC)."]}}